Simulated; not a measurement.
{"formula": "Ti12RhGa3", "space_group": "P4/mmm", "property": "electric field gradients and quadrupole couplings", "method": {"name": "r²SCAN", "program": "dft", "known_error": "In our tests on 74 crystals, none a known magnet or with a U, 83 quadrupole couplings lay typically 10% from the measured ones, but small ones can be far off, and in four salts with nearly degenerate d orbitals Fe's Mössbauer splittings were mostly 1.6 to 3 times too large."}, "notes": ["The gradients are for atoms at rest. Vzz is the tensor's principal value of largest size. A coupling is the size of eQVzz/h, for the isotope's tabulated quadrupole moment Q (Stone, IAEA, INDC(NDS)-0833, 2021). A site's number counts its element's sites in the structure's order.", "The gradients are those of the magnetic state, whose order, uneven filling of the orbitals or slight distortion can give a site a gradient or an asymmetry that the structure's symmetry forbids. Where it makes a site's atoms differ, the largest is given. An NQR line leaves out the hyperfine field of that order, which would split it."], "caution": "Some of these results are doubtful; see the notes after them.", "structure": {"cell": {"a": 3.946, "c": 16.547}, "sites": [["Ti", "1a", 0, 0, 0], ["Ti", "1b", 0, 0, 0.5], ["Ti", "2g", 0, 0, 0.2502], ["Ti", "4i", 0, 0.5, 0.1267], ["Ti", "4i", 0, 0.5, 0.3764], ["Rh", "1c", 0.5, 0.5, 0], ["Ga", "1d", 0.5, 0.5, 0.5], ["Ga", "2h", 0.5, 0.5, 0.2498]], "relaxed_in": "r²SCAN", "starting_structure": "a calculated one from the Alexandria database"}, "values": {"sites": {"Ti1": {"Vzz_1e21_V_per_m2": 0.7, "asymmetry": 0.0, "isotope": "49Ti", "quadrupole_coupling_size_MHz": 4.17, "highest_NQR_line_MHz": 0.894}, "Ti2": {"Vzz_1e21_V_per_m2": -2.34, "asymmetry": 0.0, "isotope": "49Ti", "quadrupole_coupling_size_MHz": 14.0, "highest_NQR_line_MHz": 3.0}, "Ti3": {"Vzz_1e21_V_per_m2": -2.51, "asymmetry": 0.0, "isotope": "49Ti", "quadrupole_coupling_size_MHz": 15.0, "highest_NQR_line_MHz": 3.22}, "Ti4": {"Vzz_1e21_V_per_m2": -0.94, "asymmetry": 0.39, "isotope": "49Ti", "quadrupole_coupling_size_MHz": 5.63, "highest_NQR_line_MHz": 1.19}, "Ti5": {"Vzz_1e21_V_per_m2": -1.73, "asymmetry": 0.74, "isotope": "49Ti", "quadrupole_coupling_size_MHz": 10.3, "highest_NQR_line_MHz": 2.08}, "Rh": {"Vzz_1e21_V_per_m2": -5.72, "asymmetry": 0.0}, "Ga1": {"Vzz_1e21_V_per_m2": 0.28, "asymmetry": 0.0, "Vzz_axis": "along c", "isotope": "69Ga", "quadrupole_coupling_size_MHz": 1.17, "highest_NQR_line_MHz": 0.584}, "Ga2": {"Vzz_1e21_V_per_m2": 0.08, "asymmetry": 0.0, "Vzz_axis": "along c", "isotope": "69Ga", "quadrupole_coupling_size_MHz": 0.349, "highest_NQR_line_MHz": 0.174}}}, "ground_state": {"method": "r²SCAN", "program": "dft", "energy_above_hull_meV_per_atom": 65, "magnetic_order": "antiferromagnetic"}, "notes_on_the_results": {"notes": ["By Löwdin's projections, Ga1's p orbital along the axis of Vzz holds 0.98 electrons, and the two across it 0.96 each on average; Ga2's p orbital along the axis of Vzz holds 1.01 electrons, and the two across it 0.97 each on average. These counts move charge from anions to cations, so they compare only between sites with like neighbours, and to about 0.03 electron. In our tests an imbalance of under 0.2 electron followed the gradient poorly.", "At Ti1, Ti2, Ti3, Ti4, Ti5 and Rh, a coarser mesh of k-points may change the gradient by up to a quarter, or by 0.04 × 10²¹ V/m² where it is small.", "The remaining notes are on the crystal's structure and ground state.", "DFT often gives a metal weak moments that the real one lacks, so this one's may not be real."]}, "run_times": {"this_property": ["r²SCAN single point with electric field gradients, 2 runs (16 atoms, spin-polarised): 2.4 min (324 k-points) and 5.8 min (768 k-points) on 16 vCPUs (Intel Xeon).", "r²SCAN single point (16 atoms, 864 k-points, spin-polarised): 4.6 min on 16 vCPUs (Intel Xeon).", "Together these used 3.4 vCPU-hours."]}}